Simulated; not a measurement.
{"formula": "Fe2BP3O12", "space_group": "P6_3/m", "property": "phonon spectrum", "method": {"name": "harmonic phonons by finite displacements in r²SCAN+U", "program": "The DFT code for the forces and phonopy 4.13 for the interpolation, with our own scripts for the force constants and sums", "known_error": "In our tests of r²SCAN on magnetic insulators, mostly with a U, the highest optical frequency at Γ, without any longitudinal shift, was typically 1% from the measured one and at worst 35% (17 crystals), and the entropy, which lacks the spins' part, up to 22% too low (4)."}, "notes": ["The force constants are from frozen waves at 4 distinct wavevectors, on a superlattice that is at least 14 Å across.", "The LO–TO splitting is from Born charges and ε∞ found by perturbation theory with PBEsol+U, on the crystal as relaxed in PBEsol+U, with a U of 3.5 eV on Fe, so the longitudinal modes and the highest frequency are less sure than the rest.", "The optical frequencies at Γ are without the shift of the longitudinal modes.", "The sums over the modes are given whether or not the crystal survives to each temperature, and leave out anharmonicity, thermal expansion and the spins' part.", "An instability between the calculated wavevectors could be missed, as could a weak one to a uniform strain.", "The Debye temperature is that of a Debye spectrum with the same mean frequency, and can lie far from the usual one, which rests on the sound waves.", "The dispersion's lines are in the reciprocal axes of the conventional cell, and run from Γ up to the wave that doubles the primitive cell. A point with * is interpolated, which is least sure for the lowest branches, and can make a real mode imaginary. At ζ = 0 the longitudinal modes have their shift for that direction. Only the lowest and the highest modes are listed, and … stands for the rest.", "The remaining notes are on the crystal's structure and ground state.", "In our tests on oxides, the gap in r²SCAN with a U missed measured ones by 0.5 eV on average, and was about as often too wide as too narrow.", "r²SCAN+U can choose the wrong magnetic order, or give one to a crystal that really has none."], "values": {"has_imaginary_modes": false, "highest_frequency_cm-1": 1456, "optical_frequencies_at_gamma_cm-1": [81, 92, 92, 104, 104, 131, 131, 133, 133, 143, 143, 188, 198, 200, 202, 202, 210, 210, 211, 220, 229, 229, 230, 230, 239, 244, 244, 248, 248, 250, 250, 251, 253, 253, 257, 270, 270, 305, 324, 351, 367, 368, 368, 391, 391, 422, 422, 423, 423, 430, 430, 431, 448, 448, 461, 464, 473, 509, 509, 523, 523, 555, 578, 580, 580, 585, 589, 589, 596, 596, 601, 602, 602, 624, 671, 671, 675, 888, 888, 889, 889, 976, 976, 977, 977, 1039, 1049, 1054, 1054, 1061, 1061, 1081, 1094, 1094, 1097, 1097, 1160, 1179, 1191, 1206, 1213, 1384, 1384, 1398, 1398], "highest_longitudinal_frequency_at_gamma_cm-1": 1456, "frequencies_at_zone_boundary_cm-1": {"M": [54, 77, 88, 94, 94, 106, 107, 112, 113, 120, 124, 130, 135, 137, 152, 175, 180, 184, 189, 192, 194, 202, 209, 215, 220, 229, 235, 235, 246, 246, 249, 250, 252, 253, 262, 262, 268, 277, 288, 300, 315, 345, 358, 365, 377, 382, 388, 389, 416, 422, 424, 430, 435, 442, 443, 444, 446, 456, 457, 469, 501, 503, 529, 534, 564, 565, 584, 588, 589, 591, 595, 598, 602, 604, 610, 610, 625, 665, 666, 673, 885, 889, 891, 900, 976, 976, 994, 1002, 1022, 1025, 1060, 1061, 1070, 1078, 1090, 1091, 1100, 1101, 1165, 1170, 1180, 1188, 1195, 1207, 1385, 1389, 1401, 1450], "A": [66, 66, 66, 66, 123, 123, 123, 123, 137, 137, 137, 137, 143, 143, 148, 148, 199, 199, 202, 202, 202, 202, 218, 218, 228, 228, 228, 228, 241, 241, 252, 252, 252, 252, 270, 270, 270, 270, 289, 289, 322, 322, 345, 345, 382, 382, 382, 382, 421, 421, 421, 421, 442, 442, 442, 442, 462, 462, 478, 478, 510, 510, 510, 510, 566, 566, 579, 579, 579, 579, 598, 598, 605, 605, 605, 605, 658, 658, 673, 673, 889, 889, 889, 889, 976, 976, 976, 976, 1050, 1050, 1056, 1056, 1056, 1056, 1097, 1097, 1097, 1097, 1109, 1109, 1195, 1195, 1256, 1256, 1391, 1391, 1391, 1391], "L": [97, 97, 100, 100, 112, 112, 115, 115, 121, 121, 130, 130, 137, 137, 153, 153, 179, 179, 186, 186, 191, 191, 211, 211, 229, 229, 230, 230, 252, 252, 259, 259, 262, 262, 263, 263, 273, 273, 298, 298, 316, 316, 368, 368, 374, 374, 376, 376, 424, 424, 429, 429, 439, 439, 440, 440, 450, 450, 458, 458, 504, 504, 528, 528, 559, 559, 578, 578, 597, 597, 598, 598, 606, 606, 615, 615, 649, 649, 670, 670, 887, 887, 895, 895, 976, 976, 998, 998, 1021, 1021, 1064, 1064, 1075, 1075, 1096, 1096, 1101, 1101, 1108, 1108, 1195, 1195, 1232, 1232, 1393, 1393, 1409, 1409]}, "dispersion_cm-1": {"(ζ, 0, 0)": {"ζ = 0": [0, 0, 0, 81, 92, 92, 104, 104, 131, 131, 133, 133, 143, 143, 188, 198, 200, 202, 202, 210, 210, 211, 220, 229, 229, "…", 1206, 1213, 1384, 1384, 1398, 1456], "ζ = 1/4*": [34, 58, 80, 81, 90, 94, 103, 108, 126, 126, 129, 134, 136, 141, 170, "…", 1207, 1385, 1387, 1399, 1453], "ζ = 1/2": [54, 77, 88, 94, 94, 106, 107, 112, 113, 120, 124, 130, 135, 137, 152, "…", 1207, 1385, 1389, 1401, 1450]}, "(ζ, ζ, 0)": {"ζ = 0": [0, 0, 0, 81, 92, 92, 104, 104, 131, 131, 133, 133, 143, 143, 188, 198, 200, 202, 202, 210, 210, 211, 220, 229, 229, "…", 1206, 1213, 1384, 1384, 1398, 1456], "ζ = 1/3*": [67, 67, 81, 84, 97, 97, 104, 104, 109, 114, 130, 130, 140, 150, 150, 155, 189, 189, 198, 199, 199, 205, "…", 1179, 1179, 1187, 1207, 1386, 1386, 1428, 1428], "ζ = 1/2": [54, 77, 88, 94, 94, 106, 107, 112, 113, 120, 124, 130, 135, 137, 152, "…", 1207, 1385, 1389, 1401, 1450]}, "(0, 0, ζ)": {"ζ = 0": [0, 0, 0, 81, 92, 92, 104, 104, 131, 131, 133, 133, 143, 143, 188, 198, 200, 202, 202, 210, 210, 217, 220, 229, "…", 1206, 1213, 1259, 1384, 1384, 1398, 1398], "ζ = 1/4*": [34, 34, 78, 87, 87, 103, 113, 113, 125, 125, 133, 133, 144, 144, 183, 189, 197, 202, 202, 202, 207, 207, 220, "…", 1202, 1236, 1260, 1386, 1386, 1396, 1396], "ζ = 1/2": [66, 66, 66, 66, 123, 123, 123, 123, 137, 137, 137, 137, 143, 143, 148, 148, 199, 199, 202, 202, 202, 202, 218, 218, 228, 228, 228, 228, 241, 241, 252, 252, 252, 252, 270, 270, 270, 270, 289, 289, 322, 322, 345, 345, "…", 1097, 1097, 1097, 1097, 1109, 1109, 1195, 1195, 1256, 1256, 1391, 1391, 1391, 1391]}}, "density_of_states": {"bin_width_cm-1": 100, "percent_of_modes": [4, 15, 17, 8, 11, 11, 7, 0, 4, 3, 9, 4, 2, 2, 1]}, "mean_frequency_cm-1": 541, "mean_frequency_by_element_cm-1": {"Fe": 251, "B": 928, "P": 643, "O": 531}, "debye_temperature_of_the_mean_frequency_K": 1037, "widest_gap_cm-1": 209, "branch_groups": [{"branches": 48, "range_cm-1": [0, 400], "kinetic_energy_percent": {"O": 65, "Fe": 23, "P": 11}}, {"branches": 12, "range_cm-1": [414, 478], "kinetic_energy_percent": {"O": 90}}, {"branches": 4, "range_cm-1": [501, 534], "kinetic_energy_percent": {"O": 64, "P": 27}}, {"branches": 12, "range_cm-1": [554, 618], "kinetic_energy_percent": {"O": 65, "P": 27}}, {"branches": 4, "range_cm-1": [624, 675], "kinetic_energy_percent": {"O": 44, "B": 29, "P": 25}}, {"branches": 4, "range_cm-1": [884, 900], "kinetic_energy_percent": {"O": 61, "P": 26, "B": 13}}, {"branches": 20, "range_cm-1": [975, 1260], "kinetic_energy_percent": {"O": 71, "P": 28}}, {"branches": 4, "range_cm-1": [1384, 1456], "kinetic_energy_percent": {"B": 64, "O": 35}}], "zero_point_energy_meV_per_atom": 100.6, "vibrational_free_energy_meV_per_atom": {"50 K": 100, "100 K": 99, "200 K": 93, "298 K": 81, "600 K": 13, "1000 K": -126}, "vibrational_entropy_J_per_K_mol_atoms": {"50 K": 0.8, "100 K": 3.4, "200 K": 9.3, "298 K": 14.7, "600 K": 27.6, "1000 K": 38.9}, "isochoric_heat_capacity_J_per_K_mol_atoms": {"50 K": 2.0, "100 K": 5.8, "200 K": 11.6, "298 K": 15.4, "600 K": 21.0, "1000 K": 23.3}, "isochoric_specific_heat_at_298_K_J_per_g_K": 0.679, "mean_on_site_force_constant_N_per_m": {"Fe": 268, "B": 675, "P": 1002, "O": 387}, "rms_displacement_along_one_axis_at_298_K_Å": {"Fe": 0.076, "B": 0.076, "P": 0.068, "O": 0.095}, "rms_displacement_along_one_axis_at_0_K_Å": {"Fe": 0.041, "B": 0.052, "P": 0.04, "O": 0.059}, "rms_displacement_by_axis_at_298_K_Å": {"Fe": {"c": 0.069, "perpendicular to c": 0.079}, "B": {"c": 0.089, "perpendicular to c": 0.068}, "P": {"c": 0.077, "perpendicular to c": 0.063}, "O": {"c": 0.105, "perpendicular to c": 0.09}}}, "structure": {"cell": {"a": 8.037, "c": 7.44}, "sites": [["Fe", "4f", "1/3", "2/3", 0.0485], ["B", "2a", 0, 0, 0.25], ["P", "6h", 0.3601, 0.0452, 0.25], ["O", "6h", 0.0577, 0.1903, 0.25], ["O", "6h", 0.1251, 0.5219, 0.25], ["O", "12i", 0.1629, 0.7298, 0.5798]], "relaxed_in": "r²SCAN+U (U = 2.5 eV on Fe)", "starting_structure": "a measured one from the Crystallography Open Database"}, "ground_state": {"method": "r²SCAN+U", "program": "dft", "energy_above_hull_meV_per_atom": 0, "magnetic_order": "antiferromagnetic"}, "notes_on_the_results": {"notes": ["The zone's boundary is listed only where a wave doubles the cell. The softest mode there has 50% of its kinetic energy on O, 29% on Fe and 21% on P, and moves the atoms mostly along c. O moves furthest.", "The forces are those of its calculated antiferromagnetic order at 0 K."]}, "run_times": {"this_property": ["r²SCAN+U single point, 91 runs (spin-polarised): from 16 s (36 atoms, 48 k-points) to 4.9 min (72 atoms, 24 k-points) on 16 vCPUs, summing to 1.8 h.", "PBEsol+U single point (36 atoms, 3×3×3 k-mesh, spin-polarised): 22 s on 4 vCPUs (AMD EPYC).", "PBEsol+U single point (36 atoms, 5×5×5 k-mesh, spin-polarised): 19 s on 16 vCPUs (AMD EPYC).", "PBEsol+U relaxation (36 atoms, 3×3×3 k-mesh, spin-polarised, 7 steps): 19 s on 16 vCPUs (AMD EPYC).", "PBEsol+U single point with band energies, 2 runs (36 atoms, 5×5×5 k-mesh, spin-polarised): 23 s (bands at 36 k-points) and 32 s (bands at 52 k-points) on 16 vCPUs (AMD EPYC).", "PBEsol+U DFPT permittivity and Born charges with their ground state (36 atoms, 4×4×4 k-mesh, 4×4×4 k-mesh for the field's response in a reduced basis, spin-polarised): 8.2 min on 32 vCPUs (Intel Xeon).", "phonopy, phonon spectrum and thermal properties from given force constants (36 atoms): 13 s on 4 vCPUs (AMD EPYC).", "phonopy, phonon density of states from given force constants (36 atoms): 5 s on 4 vCPUs (AMD EPYC).", "phonopy, phonon dispersion from given force constants (36 atoms): 2 s on 4 vCPUs (AMD EPYC).", "Together these used 33 vCPU-hours."]}}